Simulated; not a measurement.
{"formula": "Ag3Te2", "space_group": "P-42_1m", "property": "Bader charges", "method": {"name": "r²SCAN+rVV10, with Bader's analysis of the density", "program": "our DFT code", "known_error": "In our tests on over 100 crystals, our DFT code's and VASP's mean charges of an element differed by 0.01 e in the median, and by about 0.3 e at most, in perchlorates, where our DFT code's match a calculation with all the electrons."}, "notes": ["A Bader charge is not an oxidation state: in a salt it's usually smaller, and in an alloy it also counts how the atoms share the space.", "Our own script averages the atoms' charges, and gives any maximum of the density on a bond between two like atoms of a non-metal or metalloid to those atoms.", "Electrons between the atoms, as in an electride, count as an atom's unless the density has a maximum there.", "The values leave out spin–orbit coupling."], "structure": {"cell": {"a": 6.953, "c": 5.267}, "sites": [["Ag", "2a", 0, 0, 0], ["Ag", "4e", 0.1479, 0.6479, 0.2252], ["Te", "4e", 0.2535, 0.7535, 0.721]], "relaxed_in": "r²SCAN+rVV10", "starting_structure": "a calculated one, made by putting other elements into a structure from the Materials Project or the Crystallography Open Database and relaxing it with the learned potential PET-OMat"}, "values": {"mean_charges_e": {"Ag": 0.15, "Te": -0.23}, "mean_basin_volumes_Å3": {"Ag": 20.4, "Te": 33.0}}, "ground_state": {"method": "r²SCAN+rVV10", "program": "our DFT code", "energy_above_hull_meV_per_atom": 37, "magnetic_order": "none"}, "run_times": {"this_property": ["Our DFT code, r²SCAN+rVV10 single point with Bader charges (10 atoms, 350 k-points): 55 s on 4 vCPUs (AMD EPYC)."]}}